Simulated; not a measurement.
{"formula": "MgNi6Ga6", "space_group": "Immm", "property": "relaxed structure and formation energy", "method": {"name": "r²SCAN", "program": "dft", "known_error": "On magnetic metals in our tests, it missed measured formation enthalpies by 0.08 eV per atom and volumes by 2% on average. Its competing phases and elements may have used any of our builds. Put on one zero, their energies agreed within 0.13 meV per atom in nine of ten, but about one magnetic run in fifty ended in another state."}, "notes": ["A learned potential took the relaxation's first steps, and DFT finished it. No distortion of lower symmetry was looked for, except any that an order of spins or orbitals brings, so the crystal may be unstable against one.", "The hull is built from a list of measured and predicted phases of these elements, in the same method. Most of those were relaxed by a learned potential and then loosely by DFT, which in a few left the potential's cell as it was.", "In our tests the cohesive energies of 22 transition metals missed by 0.4 eV per atom on average, and a compound carries its elements' errors in proportion.", "The states at the Fermi level are averaged over about 0.1 eV.", "A label such as Ni1 counts that element's sites, in the structure's order.", "The formation energy is relative to hcp Mg, ferromagnetic fcc Ni and α-Ga.", "Our list of phases has no other structure of this formula, so none was compared."], "caution": "Some of these results are doubtful; see the notes after them.", "structure": {"cell": {"a": 4.944, "b": 8.029, "c": 8.542}, "sites": [["Mg", "2a", 0, 0, 0], ["Ni", "4h", 0, 0.2583, 0.5], ["Ni", "8k", 0.25, 0.25, 0.25], ["Ga", "4g", 0, 0.3339, 0], ["Ga", "4i", 0, 0, 0.3411], ["Ga", "4j", 0.5, 0, 0.1772]], "relaxed_in": "r²SCAN", "before_relaxation": {"source": "a calculated one from the Alexandria database", "space_group": "Immm", "cell": {"a": 4.992, "b": 8.129, "c": 8.678}, "sites": [["Mg", "2a", 0, 0, 0], ["Ni", "4h", 0, 0.2579, 0.5], ["Ni", "8k", 0.25, 0.25, 0.25], ["Ga", "4g", 0, 0.3329, 0], ["Ga", "4i", 0, 0, 0.3402], ["Ga", "4j", 0.5, 0, 0.1756]]}}, "values": {"formation_energy_eV_per_atom": -0.36, "energy_above_hull_meV_per_atom": 37, "cohesive_energy_eV_per_atom": 3.95, "band_gap_eV": 0.0, "states_at_fermi_level_per_eV_per_atom": 0.47, "unenhanced_sommerfeld_coefficient_mJ_per_K2_per_mol_of_atoms": 1.11, "density_g_per_cm3": 7.78, "volume_Å3_per_atom": 13.04, "magnetic_order": "ferromagnetic", "kind_of_order_is_decided_in_this_method": false, "net_moment_μB_per_formula_unit": 0.62, "dimensions_of_bonding": 3, "is_polar": false, "nearest_neighbours_Å": {"Ni–Ga": 2.44, "Mg–Ga": 2.68}, "neighbours": {"Mg": "8 Ga (2 at 2.68, 4 at 2.90 and 2 at 2.91 Å) and 12 Ni (4 at 3.14 and 8 at 3.18 Å)", "Ni1": "6 Ga (2 at 2.46, 2 at 2.48 and 2 at 2.58 Å), 4 Ni at 2.47 Å and 2 Mg at 3.14 Å [distorted icosahedron]", "Ni2": "6 Ga (2 at 2.44, 2 at 2.48 and 2 at 2.56 Å), 4 Ni at 2.47 Å and 2 Mg at 3.18 Å [distorted icosahedron]", "Ga1": "6 Ni (4 at 2.56 and 2 at 2.58 Å), 7 Ga (1 at 2.67, 2 at 3.06 and 4 at 3.12 Å) and 1 Mg at 2.68 Å", "Ga2": "6 Ni at 2.48 Å, 7 Ga (1 at 2.72, 2 at 2.84 and 4 at 3.12 Å) and 1 Mg at 2.91 Å", "Ga3": "6 Ni (4 at 2.44 and 2 at 2.46 Å), 5 Ga (2 at 2.84, 1 at 3.03 and 2 at 3.06 Å) and 2 Mg at 2.90 Å"}, "lowest_mixture_of_other_formulas": [{"formula": "NiGa", "space_group": "P6/mmm", "share_of_atoms": 0.769, "formation_energy_eV_per_atom": -0.402, "structure_is_by_analogy": true}, {"formula": "MgNiGa", "space_group": "Cmcm", "share_of_atoms": 0.231, "formation_energy_eV_per_atom": -0.383, "structure_is_from": "our own calculations"}], "energy_above_that_mixture_meV_per_atom": 37}, "notes_on_the_results": {"notes": ["The NiGa in the mixture lies 41 meV per atom below a measured form, which is in space group Pm-3m (COD 1523760).", "The relaxed crystal is itself among the listed phases, one from Alexandria.", "The magnetic order is undecided, since the lowest states are too close to rank with confidence. DFT often gives a metal weak moments that the real one lacks, so this one's may not be real."]}, "run_times": {"relaxation_and_ground_state": ["The learned potential PET-OMat, first guess at the structure, which DFT may not use (13 atoms): 14 s on 4 vCPUs (AMD EPYC).", "r²SCAN single point, 19 runs: from 8 s (13 atoms, 180 k-points, light settings) to 2.8 min (13 atoms, 180 k-points, spin-polarised, light settings) on 4 vCPUs, summing to 19 min.", "r²SCAN single point, 2 runs (13 atoms): 11 s (180 k-points, spin-polarised, light settings) and 17 s (540 k-points) on 16 vCPUs (Intel Xeon).", "r²SCAN relaxation (13 atoms, 256 k-points, spin-polarised, 5 steps): 4 s on one H100 GPU.", "r²SCAN relaxation, 2 runs (13 atoms, 540 k-points): 1.8 min (5 steps) and 2.0 min (spin-polarised, 4 steps) on 4 vCPUs (Intel Xeon).", "r²SCAN single point with band energies (13 atoms, 540 k-points, bands at 228 k-points, spin-polarised): 2.4 min on 4 vCPUs (Intel Xeon 6975P-C).", "Together these used 1.8 vCPU-hours and 4 s of an H100."]}}